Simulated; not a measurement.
{"step": "Ir(CH2CHCH2)3* → Ir(CH2CHCH2)2* + CH2CHCH2*", "face": "Ir(111)", "about": "Part of a network of reactions for the thermal atomic layer deposition of Ir on itself. The slab was cut from the crystal at rev-vdW-DF2's lattice (a = 3.859 Å), and is 11.1 Å thick, with its lowest 67% of atoms held. In rev-vdW-DF2's tests of this slab with Cl, CO and an adatom, a finer k-mesh than the energies' moved an energy of adsorption by up to 0.02 eV (1.0%), a wider cell (where the site was the same) by 0.05 eV (2.3%), and more held layers by 0.06 eV (2.9%), where the percentages are of those energies' mean size.", "method": "Plane-wave PAW DFT in our DFT code. rev-vdW-DF2 made the structures and vibrations, from starts that learned potentials proposed, and r²SCAN+rVV10, optB88-vdW and RPBE are single points on those structures. optB88-vdW is close kin to rev-vdW-DF2, so their agreement shows little, and RPBE has no dispersion, so it binds large fragments too weakly. A star marks what is adsorbed. Each fragment is alone in its cell on a clean face, where a film that grows is crowded and rough. Energies are electronic, with no zero-point energy unless they say so. The slab is Ir150, with its lowest 100 atoms held, in a cell of 1.61 nm² by 32.5 Å, with a dipole correction. Its k-mesh is 2×2 shifted for structures and 3×3 shifted for energies, which are extrapolated from a Gaussian smearing of 0.2 eV. Each energy had a search for lower electronic states. rev-vdW-DF2's also tested for a magnet, and the other methods have spin only where it found one. Wavenumbers are with the slab held still, so by the reduced mass the stretch of a bond to one of its atoms is too low, by up to about half where that atom is much the lighter. Reactants and products are each at their lowest found, and apart, from runs that aren't among those timed here. For a metal complex that any cycle doses, a whole silane, H2, O2, O3 and N2O, that is only among the forms in which it lands from the gas. Free molecules and solids were relaxed in rev-vdW-DF2 too, in cells and meshes of their own, and each method has one cutoff for them and the slab. Atoms count as bonded within 1.22 times the sum of their covalent radii plus 0.1 Å, and hollows of different stacking aren't told apart.", "search": "The learned potential PET-MAD began 64 scans, and refined the lowest, which it also tried at 24 other places. Another learned potential climbed from 32 copies of the lowest tops. DFT tried 1 of the lowest paths, and a lower one may exist. Moves between sites and conformers are taken to be faster than the step. One calculator jumped between all these structures, which is the likely cause of any warning on its trajectory's energy.", "known_errors": ["Against 15 barriers of small molecules on Ru, Rh, Ir and NiAl, derived from measurements (three are those of functionals that match molecular beams, one of them RPBE), the mean absolute error was 0.41 eV (46% of the mean size) in rev-vdW-DF2, 0.50 (55%) in r²SCAN+rVV10, 0.35 (39%) in optB88-vdW and 0.16 (18%) in RPBE. On average rev-vdW-DF2 put the 7 from the gas 0.56 eV (77%) too low, the 5 splittings on the surface 0.29 eV (31%) too low and the 3 recombinations 0.28 eV (22%) too high. In rev-vdW-DF2, 29 differences between them of over 0.2 eV (0.87 on average) were 58% off, and 86% had the right sign. So rev-vdW-DF2 missed our pass mark (0.2 eV and 25%, with differences under 50% off and 85% right in sign). RPBE met it. Trends between faces are barely tested. No measured case had a halogen, a precursor or a large ligand, or was on Mo or a silicide.", "In all 26 whole reactions that were checked against tabulated enthalpies (of metal halides, carbonyls and RuO₄), all four methods put the way from the gaseous precursor to the film too far uphill, by a mean 1.6 to 1.9 eV a molecule (47% to 57% of the mean size). Their spread doesn't show this error, and how it's shared among the steps is unknown.", "A random 162 steps were searched again on PET-MAD alone, about three times as hard and from another seed. In rev-vdW-DF2 its top was over 0.1 eV lower (about 14% of a typical barrier) in 24, and that much higher in 11. Only 10 of the lower ones were converged saddles that lead to the products, and those were at most 0.5 eV lower.", "As a test of the program alone, VASP made r²SCAN+rVV10 single points on the same structures for 1099 steps of smaller fragments without spin. Its barriers differed from our DFT code's by a mean 0.004 eV (0.6% of their mean size), and by at most 0.03."], "outcome": "On the lowest proposed path DFT couldn't converge this step's saddle, so the barrier is only an estimate, which may be too high or too low. The top is no stationary point: DFT relaxed it with its reacting coordinates held where PET-MAD's path was highest, and with springs on any other bond within the adsorbate that was about to part. ", "reaction_energy_eV": {"rev-vdW-DF2": -3.04, "r²SCAN+rVV10": -3.44, "optB88-vdW": -2.91, "RPBE": -2.09, "range": "1.35 eV, 47% of their mean size (0.53 eV without RPBE)", "signs": "agree"}, "in_rev-vdW-DF2": {"apart": {"Ir(CH2CHCH2)3*": "C to 1 Ir (×2)", "Ir(CH2CHCH2)2*": "Ir to 3 Ir; C to 1 Ir (×3)", "CH2CHCH2*": "C to 1 Ir (×2)"}, "at_the_top": {"bonds_to_the_slab_Å": {"Ir1–Ir(s)": [2.91], "C15–Ir(s)": [2.13], "C18–Ir(s)": [2.19], "C23–Ir(s)": [2.11]}, "own_bonds_Å": {"Ir1–C2": 2.29, "Ir1–C5": 2.16, "C2–C5": 1.42, "Ir1–C7": 2.12, "C5–C7": 1.44, "Ir1–C10": 2.12, "Ir1–C13": 2.2, "C10–C13": 1.43, "C13–C15": 1.5, "Ir1–H20": 1.91, "C18–C21": 1.43, "Ir1–C23": 2.46, "C21–C23": 1.44, "Ir1–H25": 1.87, "C23–H25": 1.18}, "bader_charge_e": 0.22, "bader_charges_e": {"Ir1": 0.48, "C2": -0.1, "C5": -0.07, "C7": -0.08, "C10": -0.1, "C13": -0.07, "C15": -0.12, "C18": -0.18, "C21": -0.03, "C23": -0.18}, "work_function_eV": {"clean": 5.75, "with_it": 4.32}, "d_band_centre_of_the_bonded_atoms_when_clean_eV": -2.13, "largest_move_of_a_slab_atom_Å": 0.14, "wavenumbers_cm-1": "126i 38 50 72 77 109 113 135 160 185 218 237 257 273 326 350 367 411 423 440 458 499 539 571 670 688 747 751 800 817 833 854 877 887 895 903 939 956 976 987 992 1006 1012 1053 1071 1156 1180 1183 1185 1203 1215 1316 1338 1376 1383 1393 1420 1440 1458 1472 2090 2500 2870 2948 2986 2995 3001 3030 3037 3048 3049 3069 3077 3086 3136"}}, "notes": ["Ir(CH2CHCH2)3* is taken as it lands from the gas, with no full bond from its Ir to the slab. A form with one may be much lower, and may be the one in which it lands on another face.", "Whatever has over nine atoms other than H is in a wider cell than the rest. Each energy is taken against its own cell's clean slab."], "run_times": ["a search for a fragment's poses with the learned potential PET-MAD (175 atoms): 2,022 s on 16 vCPUs (AMD EPYC).", "a search for a step's saddles with the learned potential PET-MAD (175 atoms): 10,496 s on 16 vCPUs (AMD EPYC).", "rev-vdW-DF2 search for a saddle and its ends in our DFT code, with the learned potential PET-MAD choosing the steps, 2 runs (175 atoms): 6,111 to 6,630 s each on 16 vCPUs (AMD EPYC).", "rev-vdW-DF2 relaxation of a slab in our DFT code (150 atoms): 177 s on 16 vCPUs (AMD EPYC).", "a run of our DFT code that needed more memory, 2 runs (150 to 175 atoms): 251 to 257 s each on 16 vCPUs (AMD EPYC).", "rev-vdW-DF2 single point on a slab in our DFT code, with a search for lower electronic states, 2 runs (150 to 175 atoms): 912 to 979 s each on 32 vCPUs (AMD EPYC).", "r²SCAN+rVV10 single point on a slab in our DFT code, with a search for lower electronic states, 2 runs (150 to 175 atoms): 796 to 1,200 s each on 16 vCPUs (AMD EPYC).", "optB88-vdW single point on a slab in our DFT code, with a search for lower electronic states, 2 runs (150 to 175 atoms): 234 to 253 s each on 16 vCPUs (AMD EPYC).", "RPBE single point on a slab in our DFT code, with a search for lower electronic states, 2 runs (150 to 175 atoms): 158 to 322 s each on 16 vCPUs (AMD EPYC).", "rev-vdW-DF2 single point on a slab in our DFT code, with a search for lower electronic states (150 atoms): 92 s on 16 vCPUs (AMD EPYC).", "searches for saddles and their ends with a learned potential, and not DFT (175 atoms): 39 s on one shared H100.", "rev-vdW-DF2 force constants of an adsorbate by finite differences in our DFT code, 5 runs (175 atoms): 1,742 to 3,241 s each on 16 vCPUs (AMD EPYC)."]}